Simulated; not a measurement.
{"formula": "InGa3Te4", "space_group": "P6_3mc", "property": "effective masses", "method": {"name": "r²SCAN+rVV10 without spin–orbit coupling or phonons, as the bare bands' conductivity masses, averaged over each edge's carriers at 300 K", "program": "The DFT code and BoltzTraP2 26.3.1", "known_error": "In our tests against HSE06 with spin–orbit coupling, r²SCAN's mean masses were 8% off for the electrons of 12 semiconductors and 13% off for the holes of nine, which were mostly too light."}, "notes": ["A carrier's mass is the harmonic mean over directions.", "The distance to the next band is the least at one k-point, among the states within 0.1 eV of the edge.", "Spin–orbit coupling on its heavy atoms can change the masses markedly.", "The remaining notes are on the crystal's structure and ground state.", "Without spin–orbit coupling, a narrow gap in r²SCAN+rVV10 of a compound of Sb, Te, Hg or Tl can be too wide as well as too narrow."], "values": {"electron_mass_mₑ": 0.28, "electron_masses_by_direction_mₑ": {"in the ab plane": 0.26, "along c": 0.33}, "electron_density_of_states_mass_mₑ": 0.65, "effective_density_of_conduction_states_at_300_K_per_cm3": 1.3e+19, "conduction_bottom_at": "M", "distance_to_the_next_conduction_band_eV": 0.0, "hole_mass_mₑ": 0.28, "hole_masses_by_direction_mₑ": {"in the ab plane": 1.0, "along c": 0.12}, "hole_density_of_states_mass_mₑ": 0.49, "effective_density_of_valence_states_at_300_K_per_cm3": 8.6e+18, "valence_top_at": "Γ", "distance_to_the_next_valence_band_eV": 0.37}, "structure": {"cell": {"a": 4.126, "c": 34.369}, "sites": [["In", "2a", 0, 0, 0], ["Ga", "2a", 0, 0, 0.0758], ["Ga", "2b", "1/3", "2/3", 0.2489], ["Ga", "2b", "1/3", "2/3", 0.3196], ["Te", "2a", 0, 0, 0.2131], ["Te", "2a", 0, 0, 0.3555], ["Te", "2b", "1/3", "2/3", 0.457], ["Te", "2b", "1/3", "2/3", 0.6119]], "relaxed_in": "r²SCAN+rVV10", "starting_structure": "a calculated one, made by putting other elements into a structure from the Materials Project or the Crystallography Open Database and relaxing it with the learned potential PET-OMat"}, "ground_state": {"method": "r²SCAN+rVV10", "program": "dft", "energy_above_hull_meV_per_atom": 17, "magnetic_order": "none"}, "run_times": {"this_property": ["r²SCAN+rVV10 single point with band energies, 6 runs (16 atoms, 64 k-points): from 16 s (bands at 28 k-points) to 2.0 min (bands at 320 k-points) on 16 vCPUs (AMD EPYC), summing to 6.1 min.", "BoltzTraP2, band interpolation and Boltzmann transport (16 atoms, 5 bands, 308 irreducible k-points): 26 s on 4 vCPUs (Intel Xeon).", "Together these used 99 vCPU-minutes."]}}